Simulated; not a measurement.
{"formula": "C14H16N2", "space_group": "P2_1/c", "property": "electric field gradients and quadrupole couplings", "method": {"name": "r²SCAN+rVV10", "program": "dft", "known_error": "In our tests on 74 crystals, 83 quadrupole couplings of various elements lay typically 10% from the measured ones, and within 25% four times in five, though small ones can be far off."}, "notes": ["The gradients are for atoms at rest. Vzz is the tensor's principal value of largest size. A coupling is the size of eQVzz/h, for the isotope's tabulated quadrupole moment Q (Stone, IAEA, INDC(NDS)-0833, 2021). A site's number counts its element's sites in the structure's order.", "Our tests had no ²H, and no ¹⁴N in a molecule. Where water or a CH₃, NH₃ or NH₄ group turns, a measured coupling is an average, and can be far smaller.", "The remaining notes are on the crystal's structure and ground state.", "In a crystal of molecules, the gap in r²SCAN+rVV10 was typically 35 to 45% narrower than by G₀W₀ in our tests."], "caution": "Some of these results are doubtful; see the notes after them.", "structure": {"cell": {"a": 5.795, "b": 7.575, "c": 12.275, "beta": 89.46}, "sites": [["C", "4e", 0.0243, 0.2117, 0.2457], ["C", "4e", 0.0407, 0.1697, 0.1354], ["C", "4e", 0.1945, 0.1612, 0.3184], ["C", "4e", 0.2336, 0.076, 0.0986], ["C", "4e", 0.3895, 0.0668, 0.2816], ["C", "4e", 0.4058, 0.0266, 0.1697], ["C", "4e", 0.4239, 0.5582, 0.037], ["H", "4e", 0.0947, 0.7084, 0.4199], ["H", "4e", 0.1237, 0.7155, 0.724], ["H", "4e", 0.1748, 0.1945, 0.4039], ["H", "4e", 0.249, 0.0401, 0.0133], ["H", "4e", 0.2436, 0.5439, 0.0133], ["H", "4e", 0.3082, 0.0569, 0.6838], ["H", "4e", 0.4704, 0.6969, 0.0238], ["H", "4e", 0.4445, 0.0463, 0.8589], ["N", "4e", 0.4395, 0.5128, 0.1505]], "relaxed_in": "r²SCAN+rVV10", "starting_structure": "a measured one from the Crystallography Open Database"}, "values": {"sites": {"C1": {"Vzz_1e21_V_per_m2": 3.39, "asymmetry": 0.06}, "C2": {"Vzz_1e21_V_per_m2": 1.92, "asymmetry": 0.26}, "C3": {"Vzz_1e21_V_per_m2": 1.49, "asymmetry": 0.5}, "C4": {"Vzz_1e21_V_per_m2": 3.01, "asymmetry": 0.21}, "C5": {"Vzz_1e21_V_per_m2": -2.81, "asymmetry": 0.83}, "C6": {"Vzz_1e21_V_per_m2": 1.64, "asymmetry": 0.48}, "C7": {"Vzz_1e21_V_per_m2": 2.47, "asymmetry": 0.37}, "H1": {"Vzz_1e21_V_per_m2": 2.95, "asymmetry": 0.07, "isotope": "2H", "quadrupole_coupling_size_MHz": 0.204, "highest_NQR_line_MHz": 0.156}, "H2": {"Vzz_1e21_V_per_m2": 2.84, "asymmetry": 0.06, "isotope": "2H", "quadrupole_coupling_size_MHz": 0.196, "highest_NQR_line_MHz": 0.15}, "H3": {"Vzz_1e21_V_per_m2": 2.91, "asymmetry": 0.09, "isotope": "2H", "quadrupole_coupling_size_MHz": 0.201, "highest_NQR_line_MHz": 0.155}, "H4": {"Vzz_1e21_V_per_m2": 2.89, "asymmetry": 0.05, "isotope": "2H", "quadrupole_coupling_size_MHz": 0.2, "highest_NQR_line_MHz": 0.152}, "H5": {"Vzz_1e21_V_per_m2": 2.72, "asymmetry": 0.05, "isotope": "2H", "quadrupole_coupling_size_MHz": 0.188, "highest_NQR_line_MHz": 0.143}, "H6": {"Vzz_1e21_V_per_m2": 3.63, "asymmetry": 0.22, "isotope": "2H", "quadrupole_coupling_size_MHz": 0.251, "highest_NQR_line_MHz": 0.202}, "H7": {"Vzz_1e21_V_per_m2": 2.66, "asymmetry": 0.04, "isotope": "2H", "quadrupole_coupling_size_MHz": 0.184, "highest_NQR_line_MHz": 0.14}, "H8": {"Vzz_1e21_V_per_m2": 2.89, "asymmetry": 0.1, "isotope": "2H", "quadrupole_coupling_size_MHz": 0.2, "highest_NQR_line_MHz": 0.155}, "N": {"Vzz_1e21_V_per_m2": -10.4, "asymmetry": 0.17, "Vzz_axis": "at 88° to the line to its nearest atom, an H", "isotope": "14N", "quadrupole_coupling_size_MHz": 5.13, "highest_NQR_line_MHz": 4.06}}}, "ground_state": {"method": "r²SCAN+rVV10", "program": "dft", "energy_above_hull_meV_per_atom": 140, "magnetic_order": "none"}, "notes_on_the_results": {"notes": ["By Löwdin's projections, N's p orbital along the axis of Vzz holds 1.69 electrons, and the two across it 1.21 each on average. These counts move charge from anions to cations, so they compare only between sites with like neighbours, and to about 0.03 electron. In our tests such counts followed large changes of a gradient, but not always those of about 10%.", "Where the asymmetry is near 1, Vzz's sign and axis say little.", "The remaining notes are on the crystal's structure and ground state.", "Its volume ends 8% smaller than in the measured structure from which it began. The calculation leaves out thermal and zero-point expansion."]}, "run_times": {"this_property": ["r²SCAN+rVV10 single point with electric field gradients (64 atoms, 80 k-points): 15 s on 16 vCPUs (AMD EPYC).", "r²SCAN+rVV10 single point (64 atoms, 80 k-points): 26 s on 16 vCPUs (AMD EPYC).", "Together these used 11 vCPU-minutes."]}}